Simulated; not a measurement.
{"formula": "La3Se4", "space_group": "I-43d", "property": "plasma frequency and Fermi velocity", "method": {"name": "r²SCAN+rVV10", "program": "The DFT code and BoltzTraP2 26.3.1", "known_error": "In our tests on 28 metals, its plasma frequencies missed the measured ones by 13% in the median and were mostly too high, most of all in the magnets Fe and FeSn, at 1.7 and 2.6 times the measured."}, "notes": ["BoltzTraP2 interpolated the bands from 34 irreducible k-points. The sums over the Fermi surface are at 300 K, without spin–orbit coupling. The plasma frequency is Drude's, unscreened. All electrons are taken to have one mean free path λ, which isn't calculated. Correlations that make electrons heavier are left out."], "values": {"plasma_frequency_eV": 2.06, "rms_fermi_velocity_1e5_m_per_s": 2.04, "resistivity_times_mean_free_path_1e-16_ohm_m2": 25.4}, "structure": {"cell": {"a": 9.057}, "sites": [["La", "12a", 0.375, 0, 0.25], ["Se", "16c", 0.0752, 0.0752, 0.0752]], "relaxed_in": "r²SCAN+rVV10", "starting_structure": "a measured one from the Crystallography Open Database"}, "ground_state": {"method": "r²SCAN+rVV10", "program": "dft", "energy_above_hull_meV_per_atom": 6, "magnetic_order": "none"}, "run_times": {"this_property": ["r²SCAN+rVV10 single point with band energies (14 atoms, 5×5×5 k-mesh, bands at 16 k-points): 27 s on 4 vCPUs (AMD EPYC).", "r²SCAN+rVV10 single point with band energies, 2 runs (14 atoms, 5×5×5 k-mesh): 14 s (bands at 34 k-points) and 69 s (bands at 320 k-points) on 16 vCPUs (AMD EPYC).", "BoltzTraP2, band interpolation and Boltzmann transport, 2 runs (14 atoms): 3 s (5 bands, 16 irreducible k-points) and 3 s (6 bands, 34 irreducible k-points) on 4 vCPUs (AMD EPYC).", "Together these used 24 vCPU-minutes."]}}